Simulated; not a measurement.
{"material": "amorphous Ta₆₇Hf₂₃Nb₁₀ oxide", "family": "optical oxide films and glasses", "design": {"base": "Ta", "second": "Hf", "second_percent": 23, "third": "Nb", "third_percent": 10, "fourth": null, "fourth_percent": 0}, "nominal_atomic_percent": {"Hf": 6.79, "Nb": 2.95, "O": 70.46, "Ta": 19.79}, "method": "One cell of this glass, which learned potentials quenched from the melt and DFT then relaxed. One cell's values scatter about the glass's. Springs kept the hot anions from pairing. So fast a quench leaves more disorder than a real glass has, and the composition may really crystallise or unmix. VASP then calculated the cells in r²SCAN+rVV10 at one k-point, without spin. A cell counts as relaxed if no force is over 0.15 eV/Å. A learned potential proposes how the ions follow a strain or a field, and directions in which it slides are pinned. That can leave one cell's modulus a fifth too high. The moduli are Voigt's averages, an upper bound. Neighbours are counted within 1.32 times the cation's usual distance to its three nearest anions, and their means are over the cations. The mean bond length averages each kind of bond's median. The formation energy is from the elements' crystals and molecules, whose runs had their own cutoff and k-meshes, with no correction. The electrons' responses are plain r²SCAN's. The spectrum is of independent electrons on a finer mesh, with the empty bands raised by HSE06's shift. Tauc's line is fitted where α is 30,000 to 200,000 per cm, and no gap is given where it ends well below the cells' lowest transitions. The index is at 633 nm, from ε∞ in a finite field, with that spectrum's dispersion.", "check_against_measurements": {"summary": "Against measurements on dense films and bulk glasses of oxides and oxynitrides, this method's mean error, and its root-mean-square error in a change, were: density 1% low and 5% (45 cases); Young's modulus 18% low and 21% (29 cases); index 1% high and 3% (34 cases); dielectric constant κ 3% low and 37% (76 cases); Tauc gap 13% low and 23% (31 cases, and 1 with no value). Over amorphous materials of all sorts, they were 1% high and 2% for 50 bond lengths, and 1% high and 13% for 53 coordination numbers. No formation energy or thermal conductivity was compared.", "properties": {"density": {"bar": "met", "least_change_taken_as_resolved": "12%"}, "Young's modulus": {"bar": "missed, with an error in a change of 21% (23% among films), against a bar of 11% and 64% for predicting no change", "least_change_taken_as_resolved": "26%"}, "refractive index": {"bar": "missed, with an error in a change of 4.1% among films, against a bar of 3.5% and 19% for predicting no change", "least_change_taken_as_resolved": "7%"}, "dielectric constant κ": {"bar": "missed, with an error in a change of 37% (45% among films), against a bar of 15% and 90% for predicting no change", "least_change_taken_as_resolved": "57%"}, "Tauc gap": {"bar": "missed, with an error in a change of 23%, against a bar of 9% and 39% for predicting no change", "least_change_taken_as_resolved": "26%"}, "mean bond length": {"bar": "missed, with an error in a change of 2.7% among films, against a bar of 2% and 22% for predicting no change", "least_change_taken_as_resolved": "4%"}, "mean coordination number": {"bar": "missed, with an error in a change of 13% (15% among films), against a bar of 10% and 69% for predicting no change", "least_change_taken_as_resolved": "17%"}}}, "atoms_in_the_cell": {"Hf": 7, "Nb": 3, "O": 69, "Ta": 19}, "density_g_per_cm3": 7.273, "youngs_modulus_gpa": 82.87, "mean_coordination": 5.724, "mean_bond_length_angstrom": 1.994, "formation_energy_ev_per_atom": -3.139, "bulk_modulus_gpa": 68.05, "shear_modulus_gpa": 31.946, "failures": [], "structure_from_the_learned_potential": {"cubic_cell_side_angstrom": 11.184, "positions_angstrom": {"Hf": [[10.153, 10.846, 9.555], [7.718, 7.035, 6.276], [9.766, 2.377, 10.92], [7.309, 10.429, 10.542], [3.294, 7.946, 3.92], [5.603, 7.773, 1.138], [3.332, 0.879, 7.371]], "Nb": [[1.914, 3.055, 9.787], [0.112, 2.941, 6.792], [4.557, 2.494, 4.819]], "O": [[9.749, 1.684, 8.946], [4.289, 7.923, 10.692], [1.494, 6.871, 0.412], [9.967, 7.083, 0.546], [4.021, 3.836, 3.697], [0.183, 0.931, 4.328], [1.715, 7.091, 3.129], [1.792, 9.63, 11.121], [0.483, 0.691, 10.559], [10.695, 2.043, 1.469], [10.385, 6.916, 8.998], [3.879, 0.035, 0.547], [0.145, 10.09, 8.232], [6.281, 0.996, 10.183], [5.455, 3.139, 0.705], [10.654, 4.435, 7.662], [9.812, 1.76, 6.326], [2.864, 1.676, 5.368], [6.969, 7.936, 10.573], [8.874, 0.519, 11.138], [6.212, 9.822, 0.971], [8.104, 8.756, 5.079], [4.094, 8.981, 2.065], [1.834, 10.887, 6.164], [0.258, 8.107, 6.629], [7.492, 0.223, 6.069], [4.788, 2.308, 6.81], [6.623, 4.277, 2.775], [2.859, 8.228, 6.11], [5.792, 4.036, 9.411], [7.888, 7.634, 8.318], [4.832, 10.994, 6.37], [0.681, 3.541, 5.303], [6.839, 10.391, 3.563], [4.53, 7.155, 8.22], [2.653, 4.6, 9.741], [7.367, 7.898, 2.241], [2.093, 9.627, 3.95], [5.87, 9.864, 9.133], [4.019, 6.273, 5.137], [2.0, 7.779, 8.692], [7.31, 2.693, 7.664], [8.318, 10.868, 8.574], [9.521, 10.428, 2.604], [11.043, 5.056, 2.269], [1.649, 2.254, 7.906], [6.1, 1.876, 3.964], [2.566, 2.154, 0.291], [8.044, 3.174, 0.603], [6.758, 5.541, 7.256], [9.145, 9.26, 10.378], [3.761, 1.761, 9.31], [8.174, 5.476, 10.267], [5.943, 0.983, 1.627], [10.049, 7.76, 3.13], [1.225, 0.244, 2.238], [4.034, 4.732, 7.35], [5.839, 5.848, 0.53], [6.204, 8.55, 6.759], [2.909, 10.348, 8.386], [4.841, 9.393, 4.315], [1.566, 5.787, 6.894], [0.176, 3.458, 10.334], [9.52, 6.293, 6.104], [6.795, 6.364, 4.637], [8.573, 1.89, 3.084], [5.753, 4.037, 5.421], [4.714, 6.702, 2.758], [3.791, 0.57, 3.325]], "Ta": [[1.916, 0.302, 0.541], [2.022, 0.221, 4.224], [8.973, 7.272, 10.212], [1.652, 9.348, 7.326], [6.709, 4.476, 10.953], [8.56, 8.847, 3.256], [5.447, 5.345, 3.9], [4.747, 1.589, 10.964], [5.155, 10.519, 2.56], [10.96, 6.413, 7.267], [0.193, 6.725, 2.012], [6.042, 8.103, 8.797], [3.312, 6.428, 6.927], [2.436, 7.992, 10.504], [10.204, 0.968, 2.865], [6.917, 2.467, 2.31], [8.38, 1.23, 7.406], [5.79, 3.978, 7.447], [6.199, 10.051, 5.567]]}}, "structure_relaxed_by_dft": {"cubic_cell_side_angstrom": 11.149, "positions_angstrom": {"Hf": [[10.141, 10.812, 9.556], [7.682, 7.032, 6.279], [9.74, 2.414, 10.879], [7.307, 10.412, 10.516], [3.288, 7.907, 3.91], [5.579, 7.749, 1.139], [3.307, 0.876, 7.374]], "Nb": [[1.927, 3.067, 9.773], [0.109, 2.931, 6.766], [4.524, 2.443, 4.798]], "O": [[9.732, 1.686, 8.914], [4.307, 7.949, 10.616], [1.521, 6.862, 0.407], [9.945, 7.026, 0.543], [4.002, 3.787, 3.678], [0.158, 0.922, 4.326], [1.707, 7.066, 3.122], [1.764, 9.616, 11.057], [0.505, 0.74, 10.498], [10.683, 2.056, 1.442], [10.355, 6.919, 8.961], [3.868, 0.032, 0.568], [0.145, 10.028, 8.229], [6.284, 1.017, 10.165], [5.44, 3.148, 0.751], [10.584, 4.408, 7.642], [9.792, 1.743, 6.287], [2.814, 1.687, 5.377], [6.964, 7.939, 10.563], [8.865, 0.543, 11.12], [6.181, 9.801, 0.97], [8.081, 8.737, 5.077], [4.057, 8.946, 2.043], [1.79, 10.861, 6.155], [0.253, 8.075, 6.569], [7.467, 0.207, 6.069], [4.764, 2.281, 6.796], [6.62, 4.297, 2.764], [2.85, 8.192, 6.075], [5.75, 3.949, 9.391], [7.855, 7.642, 8.312], [4.78, 10.967, 6.299], [0.665, 3.541, 5.271], [6.831, 10.373, 3.543], [4.514, 7.118, 8.191], [2.674, 4.614, 9.707], [7.344, 7.862, 2.222], [2.122, 9.607, 3.938], [5.847, 9.869, 9.117], [4.002, 6.231, 5.121], [1.991, 7.709, 8.633], [7.301, 2.689, 7.622], [8.309, 10.826, 8.575], [9.494, 10.374, 2.564], [11.027, 4.997, 2.261], [1.649, 2.264, 7.889], [6.114, 1.867, 3.965], [2.589, 2.168, 0.313], [8.016, 3.182, 0.599], [6.734, 5.524, 7.25], [9.143, 9.24, 10.395], [3.741, 1.723, 9.295], [8.13, 5.462, 10.204], [5.906, 0.992, 1.617], [10.02, 7.707, 3.123], [1.219, 0.255, 2.239], [4.013, 4.703, 7.333], [5.774, 5.852, 0.473], [6.161, 8.532, 6.755], [2.914, 10.281, 8.361], [4.852, 9.326, 4.271], [1.54, 5.725, 6.852], [0.189, 3.491, 10.288], [9.471, 6.266, 6.078], [6.762, 6.355, 4.642], [8.569, 1.889, 3.062], [5.736, 3.999, 5.4], [4.699, 6.668, 2.737], [3.805, 0.602, 3.366]], "Ta": [[1.916, 0.312, 0.533], [2.001, 0.234, 4.228], [8.938, 7.256, 10.177], [1.636, 9.302, 7.285], [6.672, 4.464, 10.908], [8.54, 8.811, 3.245], [5.422, 5.322, 3.908], [4.747, 1.6, 10.962], [5.136, 10.484, 2.548], [10.916, 6.377, 7.235], [0.196, 6.672, 1.998], [5.995, 8.098, 8.803], [3.282, 6.393, 6.913], [2.44, 7.981, 10.445], [10.189, 0.953, 2.826], [6.905, 2.477, 2.323], [8.372, 1.222, 7.39], [5.773, 3.95, 7.417], [6.179, 10.019, 5.545]]}}, "run_times": ["melt and quench on the learned potential PET-MAD-S 1.6 (with VASP's single points, to correct its pressure), 6 runs (98 to 102 atoms): 3,206 to 7,614 s each on 4 vCPUs (AMD EPYC, Intel Xeon).", "r²SCAN+rVV10 relaxation in VASP, 6 runs (98 to 102 atoms): 358 to 2,519 s each on 16 vCPUs (AMD EPYC, Intel Xeon).", "r²SCAN response to a field in VASP, 4 runs (98 to 102 atoms): 2,877 to 3,300 s each on 16 vCPUs (AMD EPYC).", "r²SCAN response to a field in VASP (again, by damped steps, as the Born charges had missed their sum rule) (98 atoms): 5,937 s on 16 vCPUs (AMD EPYC).", "r²SCAN+rVV10 force constants in VASP, 4 runs (98 to 102 atoms): 765 to 1,217 s each on 16 vCPUs (AMD EPYC, Intel Xeon).", "r²SCAN+rVV10 elastic constants in VASP, 6 runs (98 to 102 atoms): 1,037 to 4,255 s each on 16 vCPUs (AMD EPYC, Intel Xeon).", "HSE06 levels in VASP, 4 runs (98 to 102 atoms): 275 to 337 s each on 16 vCPUs (AMD EPYC, Intel Xeon).", "r²SCAN optical spectrum in VASP, 4 runs (98 to 102 atoms): 780 to 1,160 s each on 16 vCPUs (AMD EPYC, Intel Xeon).", "r²SCAN response to a field in VASP (again, by damped steps, as the Born charges had missed their sum rule), with no result: 6,774 s on 16 vCPUs (AMD EPYC)."]}